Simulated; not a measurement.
{"formula": "Zn3O(SO4)2", "space_group": "P2_1/m", "property": "refractive index and optical absorption", "method": {"name": "r²SCAN by independent particles, moved to HSE06's gap, without excitons, local fields, phonons or spin–orbit coupling", "program": "dft", "known_error": "In our tests on 54 crystals with direct gaps over 1.2 eV, it missed the refractive index measured below the gap by 3% on average, while Abbe numbers were about a quarter too high, and absorption near the edge was often only half the measured."}, "notes": ["The remaining notes are on the crystal's structure and ground state.", "The gap in r²SCAN is typically 20 to 30% too narrow, by our tests."], "structure": {"cell": {"a": 7.398, "b": 6.651, "c": 7.929, "beta": 117.79}, "sites": [["Zn", "2a", 0, 0, 0], ["Zn", "2e", 0.1668, 0.25, 0.7782], ["Zn", "2e", 0.3741, 0.25, 0.2573], ["S", "2e", 0.5559, 0.25, 0.7146], ["S", "2e", 0.8491, 0.25, 0.3003], ["O", "2e", 0.1301, 0.25, 0.0082], ["O", "2e", 0.3984, 0.25, 0.5139], ["O", "2e", 0.4536, 0.25, 0.8359], ["O", "2e", 0.6342, 0.25, 0.258], ["O", "2e", 0.9794, 0.25, 0.5061], ["O", "4f", 0.1092, 0.5698, 0.7874], ["O", "4f", 0.3106, 0.5703, 0.2422]], "relaxed_in": "r²SCAN", "starting_structure": "a measured one from the Crystallography Open Database"}, "values": {"refractive_index_at_long_wavelengths": 1.65, "electronic_permittivity": 2.72, "refractive_index_at_589_nm": 1.66, "birefringence_at_long_wavelengths": 0.001, "birefringence_at_589_nm": 0.001, "abbe_number": 70, "onset_of_direct_absorption_at_1_per_μm_eV": 6.73, "onset_above_band_gap_eV": 1.1, "onset_of_direct_absorption_at_10_per_μm_eV": 7.64, "direct_absorption_at_589_nm_per_μm": 0, "efficiency_of_an_ideal_solar_cell_0.5_μm_thick_by_direct_absorption_percent": 0.0}, "ground_state": {"method": "r²SCAN", "program": "dft", "energy_above_hull_meV_per_atom": 6, "magnetic_order": "none"}, "notes_on_the_results": {"notes": ["Every transition is moved up by 1.46 eV, which makes the least direct gap 5.62 eV, as in HSE06. That is also its band gap.", "The transition across r²SCAN's least direct gap, at Γ, is forbidden or nearly so: its Kane energy 2|p|²/m is under 0.01 eV. The first transition at that point whose mean Kane energy is 1 eV or more lies 1.46 eV higher.", "Direct absorption that is under 1 per μm, but can still matter in a thick piece, begins at the least direct gap of 5.62 eV.", "Some polarisation reaches 1 per μm at 6.58 eV, and at 6.85 eV all of them do, a spread of 0.27 eV.", "Up to 13 eV, the mean ε₂, smoothed, has peaks of 1.6 at 9.2 eV and 3.5 at 11.3 eV.", "The onsets share the error of HSE06's gap. In our tests on crystals other than halides to which it gave 4 to 6 eV, HSE06 missed 14 measured band gaps by 0.4 eV on average, nearly always too narrow, and 28 edges of absorption by as much, either way."]}, "run_times": {"this_property": ["HSE06 single point (28 atoms, 20 k-points): 39 s on 16 vCPUs (AMD EPYC).", "r²SCAN single point with independent-particle optics, 2 runs (28 atoms, 60 k-points): 18 s (1 k-point for the optics, 46 empty bands) and 2.2 min (78 empty bands) on 16 vCPUs.", "Together these used 51 vCPU-minutes."]}}